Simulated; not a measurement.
{"formula": "Y5GeTe5", "space_group": "C2/m", "property": "orbital make-up of the electronic states", "method": {"name": "r²SCAN+rVV10, with Löwdin's projections of the states", "program": "our DFT code", "known_error": "In our tests on 61 crystals, our DFT code and VASP agreed within 0.05 eV on a centre and 1 point on a share nine times in ten, but another choice of orbitals often changes a share by 10 to 60% of itself, and typically moves a centre by 0.1 eV, or by 0.3 for an early metal's d and 0.7 for a metal's p."}, "notes": ["Our DFT code projects the states on free atoms' orbitals, made orthogonal by Löwdin's method, and our own script averages over energy, so counts and shares are approximate.", "A shell's centre is the mean energy of the middle 80% of its filled states, over all its element's atoms, and its marks are the means around their 10% and 90% points. Its count includes its share of the bonds, so a formally empty shell has one too.", "Energies are from the Fermi level, and states are counted down to −17 eV. A shell may have gaps between its marks, so its centre is a mean and needn't be a level. Weight in a distant band can pull a mark far out, and the centre too.", "Densities of states are of both spins, and are converged to about 5%, except beside narrow peaks and in dips. Those at the Fermi level are averaged over about 0.1 eV, so beside a steep edge they take in its tail.", "The rest of the states lies in shells that aren't named, such as most elements' outer s, or in no orbital, as between the atoms. Most metals' empty p shells aren't projected on, so their neighbours' counts and shares take in part of that weight.", "The d shell of Y is wide enough to take in part of the neighbours' states, so its weight in the filled states and at the Fermi level can be too high.", "These states are calculated without spin–orbit coupling, which would split Te 5p."], "values": {"filled_shells": {"Y 4d": {"electrons_per_atom": 2.0, "centre_eV": null, "lower_mark_eV": null, "upper_mark_eV": -1.0}, "Ge 4s": {"electrons_per_atom": 1.4, "centre_eV": -8.41, "lower_mark_eV": -8.5, "upper_mark_eV": -7.5}, "Ge 4p": {"electrons_per_atom": 3.3, "centre_eV": -1.95, "lower_mark_eV": -3.7, "upper_mark_eV": -1.4}, "Te 5s": {"electrons_per_atom": 1.7, "centre_eV": -11.97, "lower_mark_eV": -12.4, "upper_mark_eV": -11.3}, "Te 5p": {"electrons_per_atom": 4.6, "centre_eV": -3.58, "lower_mark_eV": -4.8, "upper_mark_eV": -2.1}}, "states_at_the_fermi_level_per_eV_per_atom": 0.22, "mean_states_per_eV_per_atom_in_ranges_from_the_fermi_level": {"−1.5 to 0 eV": 0.13, "−0.3 to 0 eV": 0.19, "0 to 0.3 eV": 0.29, "0 to 1.5 eV": 0.46}, "shares_at_the_fermi_level_percent": {"Y 4d": 84, "Te 5p": 8, "Ge 4p": 3, "the rest": 4}, "states_at_the_fermi_level_per_eV_per_atom_of_its_element": {"Y 4d": 0.41, "Ge 4s": 0.001, "Ge 4p": 0.07, "Te 5s": 0.001, "Te 5p": 0.04}}, "structure": {"cell": {"a": 13.63, "b": 6.091, "c": 8.575, "beta": 108.66}, "sites": [["Y", "2a", 0, 0, 0], ["Y", "4i", 0.3433, 0, 0.16], ["Y", "4i", 0.3439, 0, 0.6822], ["Ge", "2b", 0, 0.5, 0], ["Te", "2d", 0, 0.5, 0.5], ["Te", "4i", 0.1644, 0, 0.8258], ["Te", "4i", 0.1713, 0, 0.3365]], "relaxed_in": "r²SCAN+rVV10", "starting_structure": "a calculated one from the Alexandria database"}, "ground_state": {"method": "r²SCAN+rVV10", "program": "our DFT code", "energy_above_hull_meV_per_atom": 0, "magnetic_order": "none"}, "notes_on_the_results": {"notes": ["Part of Y 4d lies far down, among the s bands, which pull its lower mark down to −9.0 eV, and can pull its centre too, which comes out at −3.34 eV, so neither is given as a value.", "Within 1.5 eV of the Fermi level the density of states, per eV and atom and averaged over about 0.1 eV, is highest (0.91) at the upper end of that range. Within 1.5 eV of the Fermi level it is lowest (0.004) at −0.80 eV."]}, "run_times": {"this_property": ["Our DFT code, r²SCAN+rVV10 single point with density of states (11 atoms, 245 k-points, 1,152-point k-mesh for the density of states): 64 s on 16 vCPUs (AMD EPYC)."]}}